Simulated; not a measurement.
{"formula": "Ca(OH)2", "space_group": "P-3m1", "property": "the optical frequencies, with the atoms that move in each", "method": {"name": "lattice dynamics at Γ, starting from the crystal as relaxed in r²SCAN+D4", "program": "our DFT code", "run_in": "r²SCAN+D4", "as_run": ["Our DFT code calculated the vibrations at Γ from displacements in r²SCAN+D4, for the relaxed crystal."], "in_general": "The harmonic frequencies at the zone centre of the primitive cell are calculated in the ground state's own method and magnetic order, for a metal or an insulator. They leave out the longitudinal shift, anharmonicity and the rest of the zone, so they can't show that a crystal is stable. Against 15 or more crystals' measurements, r²SCAN's and HSE06's highest frequency was typically 2 or 3% off, more if soft. Our DFT code gives the force constants, or VASP the forces on displaced atoms, from which our own scripts take them. The scripts impose the crystal's symmetry and the acoustic sum rule, and find the modes."}, "notes": ["Our DFT code calculated the vibrations at Γ from displacements in r²SCAN+D4, for the relaxed crystal."], "structure": {"cell": {"a": 3.574, "c": 4.794}, "sites": [["Ca", "1a", 0, 0, 0], ["O", "2d", "1/3", "2/3", 0.2384], ["H", "2d", "1/3", "2/3", 0.4391]], "relaxed_in": "r²SCAN+D4", "starting_structure": "a measured one from the Crystallography Open Database"}, "values": {"lowest_optical_vibration_at_Γ_in_cm⁻¹": 258, "highest_vibration_at_Γ_without_the_longitudinal_shift_in_cm⁻¹": 3803}, "notes_on_the_results": {"notes": ["Optical vibrations at Γ in cm⁻¹, each with the element that has the largest share of its kinetic energy: 258 (×2, 99% O), 284 (×2, 55% O), 345 (×2, 89% H), 351 (51% O), 376 (94% O), 713 (×2, 99% H), 3783 (94% H), 3803 (94% H). In a polar crystal these are the transverse frequencies.", "Each element's frequency in cm⁻¹, if one of its atoms moved in every primitive cell, all in step, with the other atoms held, as a root mean square over sites and directions: Ca 215, O 591 and H 2174. That leaves out the forces between an atom and its own copies, the nearest 3.6 Å away, so an atom that moved alone could be far faster. The root mean square of all the frequencies at Γ, with the three acoustic ones as zero, is 1428 cm⁻¹."]}, "run_times": {"this_calculation": ["Our DFT code, r²SCAN+D4 finite-difference Γ-point phonons with their ground state (5 atoms, 240 k-points): 23 s on 4 vCPUs (Intel Xeon)."]}}